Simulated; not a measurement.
{"formula": "BaGeOF4", "space_group": "Pbcm", "property": "Seebeck coefficient against doping and temperature", "of": {"carriers": "holes"}, "method": {"name": "Boltzmann equation at a constant relaxation time, on HSE06's bands with spin–orbit coupling, as our own script fitted them to its levels and r²SCAN's", "program": "The DFT code and BoltzTraP2 26.3.1", "known_error": "In our only tests with gaps over 1 eV in r²SCAN, on three oxides and TiCoSb, whose gaps reach 2.2 eV, it fell short of all 14 measured coefficients, typically by a third. Our checks add no k-points between the lines that a note describes, so a value can occasionally be off by several times what they show, above all where many bands cross near an edge, as in a supercell."}, "notes": ["Each mass is that of one parabolic band with as many holes and the same conductivity or Seebeck coefficient.", "While one sign of carrier conducts, the coefficient depends on how the relaxation time changes with energy, and not on its length. The second set of values has scattering in proportion to the density of states, which in doped crystals missed measurements by more, nearly always falling short, and sometimes had the wrong sign.", "The highest power factor is sought among the dopings of 10¹⁷ to 10²¹ per cm³ that give the coefficient the carriers' own sign, and leave the Fermi level within 0.5 eV of the gap.", "Doping only moves the Fermi level in the static crystal's bands, which is crude at 10²¹ per cm³. Phonon drag and polarons are left out, and whether the crystal can be so doped or so heated isn't calculated.", "The remaining notes are on the crystal's structure and ground state.", "The gap of a halide in r²SCAN is typically 25 to 35% too narrow, by our tests."], "caution": "Some of these results are doubtful; see the notes after them.", "values": {"net_doping_per_cm3": [1e+18, 1e+19, 1e+20, 1e+21], "seebeck_coefficient_microvolt_per_K": {"300 K": [711, 513, 314, 109], "600 K": [747, 549, 349, 143], "900 K": [764, 566, 366, 160]}, "seebeck_coefficient_with_scattering_by_density_of_states_microvolt_per_K": {"300 K": [738, 540, 342, 144], "600 K": [780, 582, 383, 175], "900 K": [794, 595, 396, 187]}, "seebeck_coefficient_by_axis_microvolt_per_K": {"a": {"300 K": [null, null, null, null], "600 K": [null, null, null, null], "900 K": [null, null, null, null]}, "b": {"300 K": [null, null, null, null], "600 K": [null, null, null, null], "900 K": [null, null, null, null]}, "c": {"300 K": [712, 514, 315, 110], "600 K": [748, 550, 350, 144], "900 K": [765, 566, 367, 161]}}, "conductivity_over_relaxation_time_1e18_per_ohm_m_s": {"300 K": [0.016, 0.16, 1.6, 15], "600 K": [0.015, 0.15, 1.5, 14], "900 K": [0.014, 0.14, 1.4, 13]}, "conductivity_over_relaxation_time_by_axis_1e18_per_ohm_m_s": {"a": {"300 K": [null, null, null, null], "600 K": [null, null, null, null], "900 K": [null, null, null, null]}, "b": {"300 K": [null, null, null, null], "600 K": [null, null, null, null], "900 K": [null, null, null, null]}, "c": {"300 K": [0.046, 0.46, 4.6, 45], "600 K": [0.044, 0.44, 4.4, 42], "900 K": [0.042, 0.42, 4.2, 40]}}, "fermi_level_below_the_valence_band_top_eV": {"300 K": [-0.16, -0.1, -0.04, 0.04], "600 K": [-0.36, -0.24, -0.12, 0.03], "900 K": [-0.56, -0.38, -0.2, 0.01]}, "conductivity_mass_in_electron_masses": {"300 K": [1.8, 1.8, 1.8, 1.9], "600 K": [1.9, 1.9, 1.9, 2.0], "900 K": [2.0, 2.0, 2.0, 2.1]}, "seebeck_mass_in_electron_masses": {"300 K": [5.4, 5.4, 5.3, 4.0], "600 K": [3.6, 3.6, 3.5, 2.8], "900 K": [2.7, 2.7, 2.7, 2.2]}, "highest_power_factor_over_relaxation_time_1e10_W_per_m_K2_s": {"300 K": 23, "600 K": 31, "900 K": 36}, "doping_at_that_power_factor_per_cm3": {"300 K": 4e+20, "600 K": 6e+20, "900 K": 7e+20}, "seebeck_coefficient_at_that_power_factor_microvolt_per_K": {"300 K": 182, "600 K": 189, "900 K": 192}, "gap_of_these_bands_eV": 6.28}, "structure": {"cell": {"a": 5.304, "b": 13.34, "c": 5.34}, "sites": [["Ba", "4d", 0.2362, 0.1008, 0.25], ["Ge", "4d", 0.1994, 0.8234, 0.25], ["O", "4c", 0.941, 0.25, 0], ["F", "4d", 0.0809, 0.4093, 0.25], ["F", "4d", 0.4902, 0.2689, 0.25], ["F", "8e", 0.321, 0.5837, 0.517]], "relaxed_in": "r²SCAN", "starting_structure": "a guess, made by putting other elements into another crystal's structure, and relaxing or resizing it with learned potentials"}, "ground_state": {"method": "r²SCAN", "program": "dft", "energy_above_hull_meV_per_atom": 0, "magnetic_order": "none"}, "notes_on_the_results": {"notes": ["The bands are r²SCAN's, corrected by a fit to HSE06's own levels at 36 k-points. Near the edges the fit misses a point that is left out of it by about 1 meV, on average.", "The bands have a gap of 6.28 eV, against a gap of 5.06 eV in r²SCAN with spin–orbit coupling.", "The sums count the calculated bands' states within 1.2 eV of the band edges, with BoltzTraP2's limit on the Fermi function's argument (fd._FD_XMAX) set to 60. For the second set, our script finds the mean squared velocity at each energy in bins of 0.005 meV, on up to eight randomly shifted k-meshes.", "BoltzTraP2 interpolated the bands from 651 k-points that symmetry leaves distinct, and misses further points near the edges by about 1 meV. The crystal's lattice planes lie up to 13.3 Å apart, so each k-point near a band edge was put on a line of 16 across the zone, at right angles to those planes. As a check, the sums were repeated with lines of half as many, and with a Fourier series that is smoother from one line to the next, each time with other random shifts. That changes the given tables of Seebeck coefficients and conductivities by 2% or less, with a coefficient's size taken as at least 86 μV/K and at most 500. The values along an axis are null wherever it conducts under 2% as well as the best, since the fit's errors of a few meV can exceed the bands' own dispersion along it.", "The values without an axis are for grains of all orientations side by side. It can conduct under 5% as well along a and along b as it does at best, so the coefficient there is of little use."]}, "run_times": {"this_property": ["r²SCAN+SOC single point with band energies, 8 runs (28 atoms, 36 k-points): from 35 s (bands at 27 k-points) to 2.1 min (bands at 56 k-points) on 16 vCPUs (Intel Xeon), summing to 8.6 min.", "Gaussian-process model of a hybrid's correction to the bands, 3 runs: 2 s each on 4 vCPUs (Intel Xeon), summing to 6 s.", "HSE06+SOC single point with band energies, 5 runs (28 atoms, 12 k-points, bands at 6 k-points, light settings): 80 s to 2.3 min each on 32 vCPUs (Intel Xeon), summing to 8.9 min.", "r²SCAN+SOC single point with band energies, 6 runs (28 atoms, 36 k-points): from 63 s (bands at 68 k-points) to 3.9 min (bands at 67 k-points) on 16 vCPUs (Intel Xeon), summing to 16 min.", "BoltzTraP2, band interpolation and Boltzmann transport, 3 runs (28 atoms, 10 bands): from 16 s (342 irreducible k-points) to 20 s (651 irreducible k-points) on 4 vCPUs (AMD EPYC), summing to 53 s.", "Together these used 11 vCPU-hours."]}}